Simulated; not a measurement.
{"material": "Pnma Nb₂C(100) on P-62m TaN(10-10)", "family": "joints between two conductors", "design": {"substrate": "TaN", "film": "Nb2C", "fit": 1}, "method": "One abrupt interface between two stoichiometric slabs in vacuum, at 0 K, with the film strained to the substrate. Indices are on the axes of each space group's standard setting. Each crystal was relaxed beforehand in r²SCAN+rVV10 in VASP. The learned potential PET-MAD ranked its faces and endings, and with D3 chose the arrangement, and but for magnetic metals and some other magnets set the film's thinning and inner displacements and each slab's far face, which DFT holds as they are. r²SCAN+rVV10 in our DFT code (PAW, 480 eV, dipole correction) relaxed up to 6 Å on each side of the interface, and the same atoms of each slab alone, for up to three pairs of endings. The values are those of the pair with the highest work of separation less the cost of its two cuts, which is the potential's less what the bare slabs gain in DFT.", "check_against_measurements": {"summary": "The works were compared with published values for 30 pairs. The 6 pairs of solid elements, whose values rest on estimated surface energies, were 0.27 J/m² off (root mean square), but the 24 of a metal on a carbide, nitride or boride, mostly measured as liquid drops and then raised by 28% (the median by which the solid metals' calculated surface energies exceed their liquids' measured surface tensions), were 1.3 J/m² too high on average, and their differences hardly beat predicting none (1.15 against 1.26 J/m²). The work functions of 41 faces, nearly all of elements, were 0.31 eV off, and 0.11 eV too low on average. Works between other compounds, and the distance, are unchecked. About a fifth of the library was added after this comparison: most of its magnets, ordered alloys and semimetals, every crystal of over 24 atoms, and those with Pr, Nd or a noble gas.", "properties": {"work of separation": {"bar": "missed, with an error in a change of 1.18 J/m², against a bar of 0.45 and 1.44 for predicting no change", "least_change_taken_as_resolved": "1.45 J/m²"}, "contact potential": {"bar": "missed, with an error in a change of 0.41 eV, against a bar of 0.30 and 0.82 for predicting no change", "least_change_taken_as_resolved": "0.45 eV"}}}, "warnings": ["Nothing tests how far the two crystals would react in time, or whether this interface could be grown. Other faces, endings or oxygen contents can give very different values."], "substrate": {"formula": "TaN", "space_group": "P-62m", "lattice_lengths_A": [5.193, 5.193, 2.905], "face": "(10-10)", "cells_in_the_ending": 1, "outer_planes_before_relaxing": "TaN, TaN at 1.8 Å", "on_the_relaxed_bare_face": "each element's outermost atom lies at a depth of 0.0 Å for N and 0.5 Å for Ta", "bare_work_function_eV": 4.69}, "film": {"formula": "Nb2C", "space_group": "Pnma", "lattice_lengths_A": [10.951, 3.088, 4.964], "face": "(100)", "cells_in_the_ending": 1, "outer_planes_before_relaxing": "Nb, C at 0.9 Å, Nb at 1.7 Å, Nb at 2.7 Å", "on_the_relaxed_bare_face": "each element's outermost atom lies at a depth of 0.0 Å for Nb and 0.6 Å for C", "note": "The lattice lengths are the unstrained crystal's, and the bare levels the strained film's.", "bare_work_function_eV": 3.68}, "fit": "2 cells of Nb₂C(100) on 2 of TaN(10-10), with [01-1] along [0001], in 30.2 Å² and 72 atoms; the film is strained by +2.5% and −4.0% in the plane and +0.5% along its normal", "values": {"work_of_separation_J_per_m2": 3.83, "shortest_distance_across_A": 2.14, "contact_potential_eV": -1.02}, "standard_errors": {"contact_potential_eV": 0.45}, "definitions": {"work_of_separation_J_per_m2": "The energy to part the interface into two relaxed slabs, with the film still strained.", "shortest_distance_across_A": "The shortest distance between an atom of the substrate and one of the film.", "contact_potential_eV": "The film's work function less the substrate's, on the bare faces that join.", "standard_errors": "Rough allowances for tied endings, a field in a slab, charge in r²SCAN's bands or a semimetal's gap on the k-mesh. They aren't statistical, and leave out the method's own error."}, "search": ["the learned potential PET-MAD, with D3's dispersion, relaxed 96 placings of 6 pairs of endings, and has a work of separation of 4.05 J/m² for this one", "TaN ends, before relaxing and in one cell of its face, in TaN, TaN at 1.8 Å", "Nb₂C ends, before relaxing and in one cell of its face, in Nb, C at 0.9 Å, Nb at 1.7 Å, Nb at 2.7 Å"], "other_endings": ["in the same DFT with TaN ending in TaN, TaN at 1.6 Å, TaN at 2.9 Å, which ranks 0.04 J/m² behind: contact potential −0.11 eV and work of separation 3.83 J/m², with a bare work function of 3.79 eV for TaN and Nb–N nearest across (its joined cell's furthest atom, of Ta, moved 0.86 Å)", "in the same DFT with TaN ending in TaN, TaN at 1.6 Å, TaN at 2.9 Å and Nb₂C ending in another arrangement of the same planes, which ranks 0.15 J/m² behind: contact potential −0.24 eV and work of separation 3.85 J/m², with a bare work function of 3.79 eV for TaN, a bare work function of 3.55 eV for Nb₂C and Nb–N nearest across (its joined cell's furthest atom, of Ta, moved 0.91 Å)", "another pair of endings ties with the first, in this ranking or in the potential's alone, so its values could have come first"], "bonding": "shortest distance across 2.14 Å (Nb–N, the film's atom first); contacts within 1.17 times their covalent radii and 0.7 Å of both atoms' shortest: Nb–N 9.9 per nm² at 2.14–2.30 Å, Nb–Ta 6.6 per nm² at 2.74–2.80 Å", "structure": {"cell_A": [[-5.81, 0.0, 0.0], [-2.905, -5.193, 0.0], [0.0, 0.0, 43.2]], "symbols": "N Ta Ta N Ta N N Ta Ta N Ta N N Ta Ta N Ta N N Ta Ta N Ta N N Ta Ta N Ta N N Ta Ta N Ta N Nb C Nb Nb C Nb Nb C Nb Nb C Nb Nb C Nb Nb C Nb Nb C Nb Nb C Nb Nb C Nb Nb C Nb Nb C Nb Nb C Nb", "substrate_atoms": 36, "positions_from_the_learned_potential_A": [[-5.8, -1.08, 6.97], [-4.35, -2.39, 7.35], [-5.81, -5.18, 8.63], [-5.81, -3.15, 8.72], [-4.36, -2.59, 10.22], [-5.81, -1.0, 10.42], [-5.81, -3.61, 11.45], [-7.26, -5.19, 11.69], [-5.81, -2.6, 13.2], [-5.81, -0.56, 13.2], [-1.45, -0.0, 14.71], [-5.81, -3.61, 14.95], [-5.81, -0.98, 16.0], [-4.36, -2.6, 16.18], [-2.9, -0.02, 17.79], [-5.79, -3.17, 17.66], [-4.34, -2.6, 19.08], [-5.81, -1.16, 19.61], [-2.9, -1.08, 6.97], [-1.45, -2.39, 7.35], [-2.9, -5.18, 8.63], [-2.9, -3.15, 8.72], [-1.45, -2.59, 10.22], [-2.9, -1.0, 10.42], [-2.9, -3.61, 11.45], [-4.36, -5.19, 11.69], [-2.9, -2.6, 13.2], [-2.9, -0.56, 13.2], [-4.36, -0.0, 14.71], [-2.9, -3.61, 14.95], [-2.91, -1.0, 15.98], [-7.26, -2.59, 16.17], [-5.82, -0.06, 17.87], [-2.92, -3.23, 17.62], [-1.48, -2.58, 19.04], [-2.94, -1.15, 19.44], [-4.41, -5.09, 36.23], [-1.09, -1.84, 35.64], [-5.05, -1.18, 34.79], [-2.19, -1.14, 33.69], [-5.51, -4.39, 32.86], [-5.91, -2.45, 32.02], [-4.46, -4.99, 31.0], [-4.86, -3.04, 30.14], [-5.26, -1.09, 29.27], [-2.36, -1.09, 28.24], [-0.5, -0.44, 27.37], [-5.91, -2.39, 26.51], [-4.44, -5.04, 25.5], [-1.14, -1.8, 24.66], [-5.08, -1.13, 23.82], [-2.22, -1.12, 22.78], [-5.42, -4.4, 21.89], [-5.91, -2.4, 21.37], [-2.95, -2.5, 36.23], [-2.55, -4.44, 35.64], [-6.5, -3.78, 34.79], [-3.64, -3.74, 33.69], [-4.06, -1.79, 32.86], [-7.36, -5.05, 32.02], [-3.01, -2.39, 31.0], [-3.41, -0.44, 30.14], [-6.72, -3.69, 29.27], [-3.81, -3.69, 28.24], [-1.95, -3.04, 27.37], [-7.37, -4.98, 26.51], [-3.0, -2.46, 25.48], [-2.61, -4.38, 24.61], [-6.53, -3.76, 23.84], [-3.55, -3.77, 22.6], [-3.98, -1.83, 21.94], [-4.2, -0.02, 20.77]], "relaxed_positions_A": [[-5.8, -1.08, 6.97], [-4.35, -2.39, 7.35], [-5.81, -5.18, 8.63], [-5.81, -3.15, 8.72], [-4.36, -2.59, 10.22], [-5.81, -1.0, 10.42], [-5.81, -3.61, 11.45], [-7.26, -5.19, 11.69], [-5.81, -2.6, 13.2], [-5.81, -0.56, 13.2], [-1.45, -0.01, 14.71], [-5.81, -3.63, 14.95], [-5.8, -1.0, 15.98], [-4.36, -2.61, 16.18], [-2.89, -0.03, 17.76], [-5.79, -3.18, 17.65], [-4.33, -2.61, 19.11], [-5.8, -1.14, 19.58], [-2.9, -1.08, 6.97], [-1.45, -2.39, 7.35], [-2.9, -5.18, 8.63], [-2.9, -3.15, 8.72], [-1.45, -2.59, 10.22], [-2.9, -1.0, 10.42], [-2.9, -3.61, 11.45], [-4.36, -5.19, 11.69], [-2.9, -2.6, 13.2], [-2.9, -0.56, 13.2], [-4.36, -0.01, 14.71], [-2.9, -3.63, 14.94], [-2.91, -1.01, 15.96], [-7.26, -2.61, 16.17], [-5.81, -0.05, 17.83], [-2.92, -3.22, 17.62], [-1.48, -2.55, 19.03], [-2.92, -1.13, 19.47], [-4.45, -5.04, 36.28], [-1.14, -1.79, 35.69], [-5.09, -1.13, 34.84], [-2.23, -1.09, 33.74], [-5.56, -4.33, 32.91], [-5.95, -2.4, 32.07], [-4.51, -4.93, 31.05], [-4.9, -2.98, 30.19], [-5.31, -1.04, 29.32], [-2.4, -1.04, 28.29], [-0.55, -0.39, 27.42], [-5.96, -2.33, 26.56], [-4.46, -4.99, 25.53], [-1.16, -1.74, 24.68], [-5.09, -1.08, 23.84], [-2.26, -1.05, 22.83], [-5.46, -4.36, 21.92], [-5.93, -2.37, 21.4], [-3.0, -2.44, 36.28], [-2.59, -4.38, 35.69], [-6.55, -3.72, 34.84], [-3.69, -3.68, 33.74], [-4.1, -1.74, 32.91], [-7.4, -4.99, 32.07], [-3.05, -2.34, 31.05], [-3.45, -0.39, 30.19], [-6.76, -3.64, 29.32], [-3.85, -3.64, 28.29], [-2.0, -2.98, 27.42], [-7.41, -4.93, 26.56], [-3.03, -2.41, 25.52], [-2.63, -4.33, 24.64], [-6.54, -3.71, 23.88], [-3.57, -3.72, 22.63], [-4.0, -1.77, 21.93], [-4.19, 0.03, 20.74]], "largest_force_eV_per_A": 0.028}, "run_times": ["structure search with the learned potential PET-MAD and D3 (72 atoms): 242 s on 16 vCPUs (AMD EPYC).", "r²SCAN+rVV10 relaxation of a slab in our DFT code, 5 runs (36 to 72 atoms): 30 to 311 s each on 16 vCPUs (AMD EPYC, Intel Xeon).", "r²SCAN+rVV10 single point of a slab in our DFT code, 5 runs (36 to 72 atoms): 19 to 240 s each on 16 vCPUs (AMD EPYC, Intel Xeon).", "r²SCAN+rVV10 relaxation of a slab in our DFT code, 2 runs (36 atoms): 205 to 278 s each on 16 vCPUs (Intel Xeon).", "r²SCAN+rVV10 single point of a slab in our DFT code, 2 runs (36 atoms): 125 to 182 s each on 16 vCPUs (Intel Xeon)."]}